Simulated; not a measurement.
{"formula": "CaNiCu", "space_group": "Imma", "property": "phonon-limited electrical resistivity", "method": {"name": "Harmonic phonons and their coupling to the electrons by linear response in r²SCAN, without spin–orbit coupling, and then the Boltzmann equation, whose result our own script scales to the converged plasma energy", "program": "dft", "known_error": "In our tests it gave 0.35 to 1.6 times the measured resistivities of 37 compounds, and typically 0.85 times."}, "notes": ["The mesh of phonons stands for a supercell 12 Å wide. The electrons' smearing of 0.4 eV, with which the phonons were calculated, can hide a weak charge-density wave. For the sums over the Fermi surface, the phonons and their coupling were interpolated onto a much denser mesh.", "The resistivity that is given without an axis is the inverse of the conductivity's mean over directions, the mean free path is a mean too, and the plasma energy a root mean square.", "In our tests on 20 superconductors, λ in r²SCAN was typically 1.5 times the value inferred from experiment."], "caution": "Some of these results are doubtful; see the notes after them.", "values": {"resistivity_300K_microohm_cm": 15, "resistivity_by_axis_300K_microohm_cm": {"a": 14, "b": 18, "c": 14}, "resistivity_rise_300K_percent_per_K": 0.36, "resistivity_77K_microohm_cm": 2.5, "resistivity_of_8nm_wire_along_best_of_three_axes_300K_microohm_cm": 34, "current_weighted_mean_free_path_300K_nm": 14, "drude_lifetime_300K_fs": 25, "electronic_thermal_conductivity_by_wiedemann_franz_300K_W_per_m_K": 49, "plasma_energy_eV": 3.6, "plasma_energy_by_axis_eV": {"a": 3.8, "b": 3.3, "c": 3.7}, "root_mean_square_fermi_speed_1e6_m_per_s": 0.49, "states_of_both_spins_at_fermi_level_per_eV_per_atom": 0.33, "electron_phonon_coupling_lambda": 0.17, "transport_electron_phonon_coupling": 0.17, "phonon_energy_below_which_half_of_the_transport_coupling_lies_meV": 16, "phonon_energy_below_which_half_of_the_resistivity_at_77K_lies_meV": 15}, "structure": {"cell": {"a": 5.072, "b": 5.179, "c": 7.237}, "sites": [["Ca", "4e", 0, 0.25, 0.6269], ["Ni", "4a", 0, 0, 0], ["Cu", "4c", 0.25, 0.25, 0.25]], "relaxed_in": "r²SCAN", "starting_structure": "a calculated one from the Open Quantum Materials Database"}, "ground_state": {"method": "r²SCAN", "program": "dft", "energy_above_hull_meV_per_atom": 7, "magnetic_order": "none"}, "notes_on_the_results": {"notes": ["In μΩ cm, the resistivity is 1207 times the transport coupling, λ_tr, over the square of the plasma energy in eV, times 0.96 for how fully 300 K excites the phonons, and times 0.98 for the rest: the current favours the states that scatter least, and the bands change within kT of the Fermi level. The rise with temperature and the value at 77 K are by Ziman's formula, which at 77 K lay 10 to 80% above the full Boltzmann equation in our tests.", "The wire is a square one along a, the best of three directions at right angles, whose walls scatter every electron diffusely. Wires in other directions may differ: in our two tests on cubic metals, they gave up to 7% more in NiAl, and about twice as much in ReO₃.", "The mean free path isn't scaled to the converged plasma energy, and its convergence with the mesh for the Fermi surface wasn't checked. With an eighth of the points on the mesh for the Fermi surface, the resistivity comes out 2% lower, and the wire's differs by 1%. The full mesh's density of states is within 3% of the converged one. The phonons' own mesh wasn't refined. At q = (0, 0.5, 0.5) and q = (0.5, 0, 0.5) in the reciprocal axes of the cell that is given, where a distortion would double the primitive cell, the phonons are merely interpolated, so an instability there could be missed."]}, "run_times": {"this_property": ["r²SCAN single point, 2 runs (6 atoms): 8 s (5×5×5 k-mesh) and 16 s (10×10×10 k-mesh) on 4 vCPUs (Intel Xeon).", "r²SCAN relaxation (6 atoms, 432 k-points, 2 steps): 14 s on 4 vCPUs (Intel Xeon).", "r²SCAN DFPT electron–phonon coupling with its ground state, Boltzmann resistivity and Eliashberg equations (6 atoms, 432 k-points, 16-point q-mesh, 8,192-point fine k- and q-mesh): 22 min on 60 vCPUs (Intel Xeon).", "Together these used 22 vCPU-hours."]}}